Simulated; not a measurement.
{"formula": "MgCd7Te8", "space_group": "F-43m", "property": "point defect", "of": {"defect": "Li on Mg's site"}, "method": {"name": "r²SCAN+rVV10 supercell at one k-point, searched from several starting structures in PBEsol, corrected for its size, and set against HSE06's band edges", "program": "VASP 6.6.1, with our DFT code for the band edges and the permittivity, and pydefect 0.10.1 for the correction", "known_error": "Twenty-four acceptors' levels were 0.26 eV from measured ones on average, and mostly too deep; formation energies were 0.5 eV off for Schottky and Frenkel pairs, nearly all in halides, and a like calculation of neutral oxygen vacancies was 0.8 eV off."}, "notes": ["Charges from +1 to −1 were calculated, in a supercell of 64 atoms whose images lie 13.0 Å apart. There, at one mean-value k-point, away from Γ, VASP relaxed eight defect structures with PBEsol, and then, with r²SCAN+rVV10, the best at each charge that the defect held. A relaxation stops, often at its first step in the second functional, once it is predicted to gain under 4 meV more in the first or 8 meV in the second, and that gain is counted. One that runs out of steps may have up to 50 meV left. The size correction (after Kumagai and Oba) uses a static permittivity of 9.9.", "Only the nearest neighbours are listed, so longer bonds may be left out.", "The remaining notes are on the crystal's structure and ground state.", "The gap in r²SCAN+rVV10 is typically 20 to 30% too narrow, by our tests.", "With spin–orbit coupling a gap in r²SCAN+rVV10 is usually too narrow, so it needn't be nearer the real one than the gap without."], "caution": "The crystal's structure or ground state is in some doubt; see the notes after the results.", "values": {"host_band_gap_eV": 1.76, "stable_charges": [0, -1], "transition_levels": [{"charges": "0/-1", "above_valence_band_eV": 0.09, "below_conduction_band_eV": 1.67, "kind": "shallow acceptor"}], "formation_energy_with_fermi_level_at_valence_band_top_eV": {"+1": 1.25, "0": 0.99, "-1": 1.08}, "formation_energy_with_fermi_level_in_mid_gap_eV": 0.2, "growth_for_these_energies": {"favours_the_defect": "most", "chemical_potentials_from_elements_at_0_K_eV": {"Li": -1.72, "Mg": -1.97}, "in_equilibrium_with": ["solid CdTe from the Materials Project", "solid Li₂Te from the Materials Project", "solid MgTe₂ from the Materials Project"]}}, "structure": {"cell": {"a": 13.013}, "sites": [["Mg", "4a", 0, 0, 0], ["Cd", "4b", 0.5, 0.5, 0.5], ["Cd", "24g", 0.0007, 0.25, 0.25], ["Te", "16e", 0.1236, 0.1236, 0.1236], ["Te", "16e", 0.625, 0.625, 0.625]], "relaxed_in": "r²SCAN+rVV10", "starting_structure": "an ordered model of a disordered alloy, made by putting other elements into a structure from the Materials Project or the Crystallography Open Database and relaxing it with the learned potential PET-OMat"}, "ground_state": {"method": "r²SCAN+rVV10", "program": "our DFT code", "energy_above_hull_meV_per_atom": 1, "magnetic_order": "none"}, "notes_on_the_results": {"notes": ["Aligned by the mean electrostatic potential, HSE06's valence-band top lies 0.23 eV below r²SCAN+rVV10's, and its conduction-band bottom 0.17 eV above r²SCAN+rVV10's, whose gap is 1.36 eV with the supercell's settings. These values leave out spin–orbit coupling, which narrows the ground state's gap by 0.26 eV. Unless it is said below, a deep level stays put while those edges move, so its depth changes by that edge's shift.", "The level (0/−1) is shallow: no deeper state of its hole was found by a search that began in PBEsol, and a hydrogen-like model with a calculated band mass of 0.66 free-electron masses binds it by roughly 0.091 eV. No positive state was found to be stable in the gap (though the crossing (+1/−1) lies only 0.09 eV inside the valence band).", "At a charge of −1, it has 4 Te at 2.71 Å, where Mg had 4 Te at 2.79 Å.", "At a charge of +1 it or the atoms near it can rearrange, but the best such structure that was found misses being stable by 0.26 eV where it comes nearest: it has 4 Te at 2.61 to 2.80 Å, where Mg had 4 Te at 2.79 Å, and lies 0.6 Å off the site, and 2 Te atoms have moved 0.8 to 0.9 Å off their sites.", "These energies put the crystal 1 meV per atom above its competing phases of other formulas, which is within the functional's error, so it is taken as level with them, which narrows the chemical potentials' range or fixes them.", "With the Fermi level less than 0.68 eV below the conduction-band bottom its energy is below zero, so it would form until it had pushed the Fermi level back.", "The remaining notes are on the crystal's structure and ground state.", "The ground state's band edges weren't searched for again with spin–orbit coupling, so its gap with that may be too wide."]}, "run_times": {"this_property": ["Our DFT code, r²SCAN single point, 2 runs (16 atoms): 9 s (16 k-points) and 15 s (4×4×4 k-mesh) on 4 vCPUs (AMD EPYC).", "Our DFT code, r²SCAN single point with band energies, 3 runs (16 atoms): from 10 s (16 k-points, bands at 2 k-points) to 31 s (16 k-points, bands at 22 k-points) on 4 vCPUs, summing to 62 s.", "Our DFT code, HSE06 single point (16 atoms, 3×3×3 k-mesh): 90 s on 16 vCPUs (AMD EPYC).", "Our DFT code, r²SCAN DFPT Γ-point phonons, permittivity and Born charges with their ground state (16 atoms, 4×4×4 k-mesh, 4×4×4 k-mesh for the density and further k-points of its own for the field's response): 2.1 min on 16 vCPUs (AMD EPYC).", "pydefect, finite-size charge corrections, 7 runs: 2 to 3 s each on 4 vCPUs (AMD EPYC), summing to 17 s.", "Its runs, timed or not, include those on the perfect crystal, and any on an element, but not those behind its hull of competing phases."]}}